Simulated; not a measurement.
{"material": "Cr(110) on MgO(001) (rock salt structure)", "family": "metal films on oxides and halides", "design": {"metal": "Cr(110)", "substrate": "MgO(001)"}, "interface": "Cr(110) on MgO(001) (rock salt structure)", "metal_structure": "bcc", "model": "A clean film on a clean face, at 0 K. It is strained to a common cell with at least six of its atoms to a layer, and never to a smaller one or a multiple of that, even where the two lattices match, so it usually meets the face at many different sites. The work of adhesion is the work to part them, or twice the metal's surface energy if that is less. The contact angle follows from it by the Young–Dupré equation.", "method": "r²SCAN+rVV10 with PAW at 450 eV, in our DFT code. The learned potential PET-MAD searched for the face's reconstruction and the film's placing, and DFT relaxed the lowest that it found, with the ceramic's lower half held and the film's outer layers rigid. There is no dipole correction. Each material's crystal and surface energy, and an insulator's band edges, were calculated once beforehand, and aren't among this design's timed runs.", "check_against_measurements": {"summary": "The work of adhesion was compared with published wetting, mostly read at second hand (Harding 1970, Ogino 1973, Li 1992, Gladkikh 2015, and others). Nearly all is of liquid drops, whose works were divided by 0.78, the median ratio of the liquids' measured tensions to the calculated surface energies. On 46 pairs, changes were 0.73 J/m² off, against 0.84 for predicting none, but changes of substrate alone were no better than predicting none, and Fe, Co and Ni on silica came out about 1 J/m² too low. So the least change is supported only for a change of metal. A single contact angle, fitted to all pairs, does better, at 0.60. Pairs that reacted in the laboratory were left out, though some are allowed here, such as Ti on MgO. The angle was not scored, and the height and the barrier are unchecked. Three pairs that were found later, on Y₂O₃ and BaTiO₃, were missed by 0.4 to 0.6 J/m², and leave those figures nearly as they are. Only 16 of the listed crystals were compared, so the rest are unchecked, as are films of Sb, Bi and compounds.", "properties": {"work of adhesion": {"bar": "missed, with an error in a change of 0.73 J/m² where at most 0.45 was allowed, and 73% of signs right where 80% were needed", "least_change_taken_as_resolved": "0.8 J/m²"}}, "failed": {"a work of adhesion's change between two substrates": "an error in a change of 0.68 J/m², against a bar of 0.45 and 0.60 for predicting no change"}}, "known_limit": "The work to part is the strained film's, while the metal's surface energy is the unstrained one. The contact angle, the cap on the work of adhesion and any interface energy therefore mix the two, and may be biased where the strain changes the film's area by over 5%, as it does in this cell. The size of that bias wasn't calculated.", "warnings": ["This method makes chromium far too magnetic, with 2.4 to 2.8 μB inside test films and a lattice constant of 2.945 Å in our DFT code, and 2.7 μB and 2.950 Å for the crystal in VASP, against a measured 0.62 μB and 2.884 Å (as quoted by Harris-Lee et al. 2021, arXiv:2103.02532). Held nonmagnetic, in cells of other strains, its surface energy was a quarter higher, and its work to part about 0.1 J/m² higher on three oxides and 1.0 higher on one nitride. So its values needn't be real chromium's.", "The pair was screened for reactions by a potential with no spin, which can miss this metal's."], "work_of_adhesion_J_per_m2": 0.9, "work_to_part_J_per_m2": 0.9, "work_to_part_before_sides_relax_J_per_m2": 1.24, "work_to_part_by_PET_MAD_J_per_m2": 0.95, "contact_angle_degrees": 136, "metal_surface_energy_J_per_m2": 3.13, "ceramic_surface_energy_mean_of_both_faces_J_per_m2": 1.26, "first_layer_above_highest_ceramic_atom_angstrom": 2.47, "first_layer_to_nearest_ceramic_atom": {"Cr–O": {"least_angstrom": 2.2, "mean_angstrom": 2.78}, "Cr–Mg": {"least_angstrom": 2.84, "mean_angstrom": 2.9}}, "area_angstrom2": 79.2, "film_principal_strains": [0.0684, 0.0073], "angle_as_laid_between_film_shortest_in_plane_bond_and_face_shortest_repeat_degrees": 16.7, "k_mesh": [3, 3, 1], "electron_barrier_with_HSE06_edges_eV": 2.76, "ceramic_HSE06_gap_on_its_mesh_eV": 6.61, "barrier_range_over_the_middle_atoms_eV": 0.31, "barrier_definition": "The bulk's HSE06 conduction edge, lined up on the electrostatic potential at the slab's middle atoms, less the slab's r²SCAN+rVV10 Fermi level. The range is the span of those atoms' line-ups. That span is between single sites of a thin, relaxed slab, and isn't the mean's error. In 101 test designs the innermost atoms alone moved the mean by at most about 0.25 eV.", "bulk_HSE06_and_r2SCAN_edges_seconds_on_16_CPUs": 3, "structure_relaxed_by_PET_MAD": {"cell_angstrom": [[-8.899, 0.0, 0.0], [-2.966, -8.899, 0.0], [0.0, 0.0, 25.522]], "elements": ["O", "O", "O", "O", "O", "O", "O", "O", "O", "Mg", "Mg", "Mg", "Mg", "Mg", "Mg", "Mg", "Mg", "Mg", "O", "O", "O", "O", "O", "O", "O", "O", "O", "Mg", "Mg", "Mg", "Mg", "Mg", "Mg", "Mg", "Mg", "Mg", "O", "O", "O", "O", "O", "O", "O", "O", "O", "Mg", "Mg", "Mg", "Mg", "Mg", "Mg", "Mg", "Mg", "Mg", "O", "O", "O", "O", "O", "O", "O", "O", "O", "Mg", "Mg", "Mg", "Mg", "Mg", "Mg", "Mg", "Mg", "Mg", "Cr", "Cr", "Cr", "Cr", "Cr", "Cr", "Cr", "Cr", "Cr", "Cr", "Cr", "Cr", "Cr", "Cr", "Cr", "Cr", "Cr", "Cr", "Cr", "Cr", "Cr", "Cr", "Cr", "Cr", "Cr", "Cr", "Cr", "Cr", "Cr", "Cr", "Cr", "Cr", "Cr", "Cr", "Cr", "Cr", "Cr", "Cr", "Cr", "Cr", "Cr", "Cr", "Cr", "Cr", "Cr", "Cr", "Cr", "Cr"], "positions_angstrom": [[-7.416, -4.45, 5.5], [-7.416, -1.483, 5.5], [-4.45, -4.45, 5.5], [-4.45, -1.483, 5.5], [-7.416, -7.416, 5.5], [-1.483, -4.45, 5.5], [-1.483, -1.483, 5.5], [-4.45, -7.416, 5.5], [-10.383, -7.416, 5.5], [-8.899, -5.933, 5.54], [-8.899, -2.967, 5.54], [-5.933, -5.933, 5.54], [-5.933, -2.967, 5.54], [-5.933, -0.0, 5.54], [-2.966, -5.933, 5.54], [-2.966, -2.967, 5.54], [-2.966, -0.0, 5.54], [-0.0, -0.0, 5.54], [-8.899, -5.933, 7.622], [-8.899, -2.966, 7.622], [-5.933, -5.933, 7.622], [-5.933, -2.966, 7.622], [-5.933, 0.0, 7.622], [-2.966, -5.933, 7.622], [-2.966, -2.966, 7.622], [-2.966, 0.0, 7.622], [0.0, 0.0, 7.622], [-7.416, -4.45, 7.622], [-7.416, -1.483, 7.622], [-4.45, -4.45, 7.622], [-4.45, -1.483, 7.622], [-7.416, -7.416, 7.622], [-1.483, -4.45, 7.622], [-1.483, -1.483, 7.622], [-4.45, -7.416, 7.622], [-10.383, -7.416, 7.622], [-7.405, -4.455, 9.745], [-7.418, -1.497, 9.724], [-4.442, -4.441, 9.738], [-4.45, -1.477, 9.716], [-7.429, -7.402, 9.732], [-1.47, -4.448, 9.761], [-1.475, -1.487, 9.737], [-4.457, -7.414, 9.752], [-10.39, -7.427, 9.736], [-8.904, -5.929, 9.73], [-8.896, -2.984, 9.731], [-5.928, -5.936, 9.727], [-5.918, -2.967, 9.707], [-5.941, -0.001, 9.703], [-2.965, -5.933, 9.737], [-2.947, -2.961, 9.727], [-2.971, 0.017, 9.723], [-0.016, -0.006, 9.724], [-8.869, -5.981, 11.876], [-8.816, -3.0, 11.871], [-5.96, -5.89, 11.877], [-5.869, -2.944, 11.834], [-5.983, -0.023, 11.807], [-2.966, -5.939, 11.813], [-2.922, -2.885, 11.856], [-3.028, 0.032, 11.8], [-0.035, -0.085, 11.86], [-7.387, -4.46, 11.853], [-7.373, -1.536, 11.8], [-4.439, -4.407, 11.824], [-4.46, -1.423, 11.81], [-7.432, -7.417, 11.842], [-1.486, -4.477, 11.978], [-1.494, -1.473, 11.831], [-4.459, -7.398, 11.949], [-10.381, -7.46, 11.82], [-14.127, -2.776, 14.132], [-10.145, -4.27, 14.721], [-14.846, -5.779, 14.043], [-11.104, -6.86, 14.364], [-15.659, -8.661, 14.275], [-8.783, -0.433, 13.984], [-6.624, -0.187, 14.125], [-11.948, -2.469, 14.074], [-8.492, -3.088, 14.057], [-12.687, -5.014, 14.379], [-8.902, -6.131, 14.05], [-13.668, -7.616, 14.684], [-7.187, -1.78, 15.98], [-12.197, -3.374, 16.061], [-8.146, -4.815, 16.053], [-13.126, -6.148, 16.217], [-9.109, -7.809, 15.995], [-11.229, -0.623, 16.07], [-13.671, -1.234, 16.005], [-9.589, -2.322, 16.038], [-14.7, -4.068, 15.986], [-10.688, -5.775, 16.231], [-15.674, -7.058, 16.041], [-11.589, -8.506, 16.05], [-14.131, -2.608, 17.94], [-10.175, -4.091, 17.94], [-15.12, -5.574, 17.94], [-11.164, -7.058, 17.94], [-16.108, -8.541, 17.94], [-9.187, -1.125, 17.94], [-6.714, -0.383, 17.94], [-11.659, -1.866, 17.94], [-7.703, -3.35, 17.94], [-12.648, -4.833, 17.94], [-8.692, -6.316, 17.94], [-13.636, -7.799, 17.94], [-7.209, -1.866, 20.022], [-12.153, -3.35, 20.022], [-8.198, -4.833, 20.022], [-13.142, -6.316, 20.022], [-9.187, -7.799, 20.022], [-11.164, -0.383, 20.022], [-13.636, -1.125, 20.022], [-9.681, -2.608, 20.022], [-14.625, -4.091, 20.022], [-10.67, -5.574, 20.022], [-15.614, -7.058, 20.022], [-11.659, -8.541, 20.022]]}, "structure_relaxed_by_DFT": {"cell_angstrom": [[-8.899, 0.0, 0.0], [-2.966, -8.899, 0.0], [0.0, 0.0, 25.522]], "elements": ["O", "O", "O", "O", "O", "O", "O", "O", "O", "Mg", "Mg", "Mg", "Mg", "Mg", "Mg", "Mg", "Mg", "Mg", "O", "O", "O", "O", "O", "O", "O", "O", "O", "Mg", "Mg", "Mg", "Mg", "Mg", "Mg", "Mg", "Mg", "Mg", "O", "O", "O", "O", "O", "O", "O", "O", "O", "Mg", "Mg", "Mg", "Mg", "Mg", "Mg", "Mg", "Mg", "Mg", "O", "O", "O", "O", "O", "O", "O", "O", "O", "Mg", "Mg", "Mg", "Mg", "Mg", "Mg", "Mg", "Mg", "Mg", "Cr", "Cr", "Cr", "Cr", "Cr", "Cr", "Cr", "Cr", "Cr", "Cr", "Cr", "Cr", "Cr", "Cr", "Cr", "Cr", "Cr", "Cr", "Cr", "Cr", "Cr", "Cr", "Cr", "Cr", "Cr", "Cr", "Cr", "Cr", "Cr", "Cr", "Cr", "Cr", "Cr", "Cr", "Cr", "Cr", "Cr", "Cr", "Cr", "Cr", "Cr", "Cr", "Cr", "Cr", "Cr", "Cr", "Cr", "Cr"], "positions_angstrom": [[-7.416, -4.45, 5.5], [-7.416, -1.483, 5.5], [-4.45, -4.45, 5.5], [-4.45, -1.483, 5.5], [-7.416, -7.416, 5.5], [-1.483, -4.45, 5.5], [-1.483, -1.483, 5.5], [-4.45, -7.416, 5.5], [-10.383, -7.416, 5.5], [-8.899, -5.933, 5.54], [-8.899, -2.967, 5.54], [-5.933, -5.933, 5.54], [-5.933, -2.967, 5.54], [-5.933, -0.0, 5.54], [-2.966, -5.933, 5.54], [-2.966, -2.967, 5.54], [-2.966, -0.0, 5.54], [0.0, -0.0, 5.54], [-8.899, -5.933, 7.622], [-8.899, -2.966, 7.622], [-5.933, -5.933, 7.622], [-5.933, -2.966, 7.622], [-5.933, 0.0, 7.622], [-2.966, -5.933, 7.622], [-2.966, -2.966, 7.622], [-2.966, 0.0, 7.622], [0.0, 0.0, 7.622], [-7.416, -4.45, 7.622], [-7.416, -1.483, 7.622], [-4.45, -4.45, 7.622], [-4.45, -1.483, 7.622], [-7.416, -7.416, 7.622], [-1.483, -4.45, 7.622], [-1.483, -1.483, 7.622], [-4.45, -7.416, 7.622], [-10.383, -7.416, 7.622], [-7.402, -4.453, 9.749], [-7.405, -1.497, 9.729], [-4.464, -4.443, 9.733], [-4.47, -1.47, 9.717], [-7.436, -7.401, 9.746], [-1.464, -4.465, 9.729], [-1.474, -1.489, 9.697], [-4.461, -7.407, 9.724], [-10.378, -7.43, 9.736], [-8.906, -5.937, 9.724], [-8.9, -2.976, 9.712], [-5.929, -5.931, 9.726], [-5.918, -2.959, 9.716], [-5.945, -0.002, 9.719], [-2.971, -5.936, 9.72], [-2.959, -2.966, 9.707], [-2.967, 0.01, 9.704], [-0.013, -0.007, 9.716], [-8.89, -5.969, 11.932], [-8.851, -2.993, 11.825], [-5.958, -5.881, 11.921], [-5.868, -2.916, 11.94], [-6.005, -0.022, 11.92], [-2.971, -5.95, 11.774], [-2.944, -2.935, 11.745], [-2.992, 0.019, 11.742], [-0.031, -0.062, 11.818], [-7.417, -4.443, 11.818], [-7.443, -1.511, 11.808], [-4.404, -4.431, 11.834], [-4.408, -1.44, 11.804], [-7.41, -7.427, 11.843], [-1.502, -4.451, 11.869], [-1.502, -1.495, 11.783], [-4.451, -7.426, 11.869], [-10.429, -7.431, 11.824], [-14.309, -2.714, 14.145], [-10.265, -3.977, 14.663], [-15.088, -5.604, 14.16], [-11.231, -6.896, 14.536], [-16.06, -8.445, 14.523], [-9.167, -0.839, 14.386], [-6.595, -0.116, 14.171], [-11.76, -1.848, 14.499], [-7.898, -3.232, 14.37], [-12.677, -4.743, 14.608], [-8.792, -6.115, 14.121], [-13.675, -7.699, 14.678], [-7.239, -1.745, 16.428], [-12.262, -3.224, 16.543], [-8.217, -4.745, 16.469], [-13.215, -6.194, 16.561], [-9.214, -7.674, 16.464], [-11.21, -0.32, 16.547], [-13.724, -1.044, 16.472], [-9.713, -2.448, 16.526], [-14.726, -3.996, 16.457], [-10.69, -5.489, 16.554], [-15.7, -6.92, 16.498], [-11.647, -8.441, 16.522], [-14.183, -2.5, 18.579], [-10.228, -3.983, 18.579], [-15.172, -5.466, 18.579], [-11.217, -6.95, 18.579], [-16.161, -8.433, 18.579], [-9.239, -1.017, 18.579], [-6.767, -0.275, 18.579], [-11.711, -1.758, 18.579], [-7.756, -3.242, 18.579], [-12.7, -4.725, 18.579], [-8.744, -6.208, 18.579], [-13.689, -7.691, 18.579], [-7.261, -1.758, 20.661], [-12.205, -3.242, 20.661], [-8.25, -4.725, 20.661], [-13.194, -6.208, 20.661], [-9.239, -7.691, 20.661], [-11.217, -0.275, 20.661], [-13.689, -1.017, 20.662], [-9.733, -2.5, 20.662], [-14.677, -3.983, 20.662], [-10.722, -5.466, 20.662], [-15.666, -6.95, 20.662], [-11.711, -8.433, 20.662]]}, "run_times": ["search of a film's placings with PET-MAD (120 atoms): 222 s on 16 vCPUs (Intel Xeon).", "r²SCAN+rVV10 relaxation of a slab in our DFT code (120 atoms): 1,333 s on 60 vCPUs (AMD EPYC).", "r²SCAN+rVV10 relaxation of a slab in our DFT code, 5 runs (48 to 72 atoms): 37 to 240 s each on 16 vCPUs (AMD EPYC, Intel Xeon).", "r²SCAN+rVV10 levels of a slab in our DFT code (120 atoms): 88 s on 60 vCPUs (AMD EPYC)."]}